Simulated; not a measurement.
{"formula": "BaCd2As2", "space_group": "P-3m1", "property": "electric field gradients and quadrupole couplings", "method": {"name": "r²SCAN+rVV10", "program": "dft", "known_error": "In our tests on 74 crystals, 83 quadrupole couplings of various elements lay typically 10% from the measured ones, and within 25% four times in five, though small ones can be far off."}, "notes": ["The gradients are for atoms at rest. Vzz is the tensor's principal value of largest size. A coupling is the size of eQVzz/h, for the isotope's tabulated quadrupole moment Q (Stone, IAEA, INDC(NDS)-0833, 2021)."], "caution": "The crystal's structure or ground state is in some doubt; see the notes after the results.", "values": {"sites": {"Ba": {"Vzz_1e21_V_per_m2": -1.51, "asymmetry": 0.0, "isotope": "137Ba", "quadrupole_coupling_size_MHz": 8.64, "highest_NQR_line_MHz": 4.32}, "Cd": {"Vzz_1e21_V_per_m2": 1.61, "asymmetry": 0.0}, "As": {"Vzz_1e21_V_per_m2": -2.06, "asymmetry": 0.0, "Vzz_axis": "along c (towards a neighbouring Cd)", "isotope": "75As", "quadrupole_coupling_size_MHz": 15.5, "highest_NQR_line_MHz": 7.73}}}, "structure": {"cell": {"a": 4.521, "c": 7.688}, "sites": [["Ba", "1a", 0, 0, 0], ["Cd", "2d", "1/3", "2/3", 0.3708], ["As", "2d", "1/3", "2/3", 0.7367]], "relaxed_in": "r²SCAN+rVV10", "starting_structure": "a calculated one from the Materials Project"}, "ground_state": {"method": "r²SCAN+rVV10", "program": "dft", "energy_above_hull_meV_per_atom": 0, "magnetic_order": "none"}, "notes_on_the_results": {"notes": ["By Löwdin's projections, As's p orbital along the axis of Vzz holds 1.50 electrons, and the two across it 1.46 each on average. These counts move charge from anions to cations, so they compare only between sites with like neighbours, and to about 0.03 electron. In our tests an imbalance of under 0.2 electron followed the gradient poorly.", "The remaining notes are on the crystal's structure and ground state.", "Learned potentials relaxed some other structures of this formula and put them higher, and DFT didn't calculate them, so one may still be lower.", "At its size, the gap in r²SCAN+rVV10 is typically 20 to 40% too narrow, by our tests, and can be under half the real one."]}, "run_times": {"this_property": ["r²SCAN+rVV10 single point with electric field gradients (5 atoms, 320 k-points): 7 s on 4 vCPUs (AMD EPYC).", "r²SCAN+rVV10 single point (5 atoms, 320 k-points): 8 s on 4 vCPUs (AMD EPYC).", "Together these used 60 vCPU-seconds."]}}